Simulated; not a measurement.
{"formula": "Ti2O3", "space_group": "Pnma", "property": "orbital make-up of the electronic states", "method": {"name": "r²SCAN+U (U = 1.4 eV on Ti), with Löwdin's projections of the states", "program": "our DFT code", "known_error": "In our tests on eleven compounds of Cr to Ni, VASP's U, which acts on other orbitals than our DFT code's, gave the d states 1 to 9 points more of the valence edge, in one made the lowest empty state another band's, and moved the d states' centre up by up to 0.4 eV and the anion's p down by up to 0.6 in the five where those were compared, while another choice of orbitals often changes a share by 10 to 60% of itself."}, "notes": ["Our DFT code projects the states on free atoms' orbitals, made orthogonal by Löwdin's method, and our own script averages over energy, so counts and shares are approximate.", "A shell's centre is the mean energy of the middle 80% of its filled states, over all its element's atoms, and its marks are the means around their 10% and 90% points. Its count includes its share of the bonds, so a formally empty shell has one too.", "What a shell has below the lowest energy that is counted, as in the 2s bands of N, O and F, is left out, so its count can be short.", "Energies are from the valence-band top, and states are counted down to −12 eV. A shell may have gaps between its marks, so its centre is a mean and needn't be a level. Weight in a distant band can pull a mark far out, and the centre too.", "The U lowers the filled states of the shell that it acts on and raises the empty ones, so these figures depend on its size.", "The shares of the highest filled and the lowest empty state are means over any states that are degenerate with them. Those within 0.3 eV can differ, since a flatter band nearby can outweigh that state.", "The rest of the states lies in shells that aren't named, such as most elements' outer s, or in no orbital, as between the atoms. Most metals' empty p shells aren't projected on, so their neighbours' counts and shares take in part of that weight.", "The remaining notes are on the crystal's structure and ground state.", "A real form can lie above another if it is made at high pressure or temperature. DFT can also misrank two forms, as r²SCAN puts rutile above anatase, and hcp Co above bcc.", "r²SCAN+U can choose the wrong magnetic order, or give one to a crystal that really has none.", "A U can give moments to a compound with one d electron that really has none, as it does the metal SrVO₃, and VO₂, whose ions really pair."], "values": {"filled_shells": {"Ti 3d": {"electrons_per_atom": 2.2, "centre_eV": -3.65, "lower_mark_eV": -7.3, "upper_mark_eV": -0.3}, "O 2p": {"electrons_per_atom": 5.0, "centre_eV": -5.36, "lower_mark_eV": -7.4, "upper_mark_eV": -3.5}}, "shares_within_0.3_eV_of_the_valence_band_top_percent": {"Ti 3d": 84, "O 2p": 13, "the rest": 2}, "shares_within_0.3_eV_of_the_conduction_band_bottom_percent": {"Ti 3d": 88, "O 2p": 10, "the rest": 3}, "shares_of_the_highest_filled_state_percent": {"Ti 3d": 84, "O 2p": 14, "the rest": 2}, "shares_of_the_lowest_empty_state_percent": {"Ti 3d": 92, "O 2p": 5, "the rest": 3}}, "structure": {"cell": {"a": 7.846, "b": 2.881, "c": 8.173}, "sites": [["Ti", "4c", 0.0249, 0.25, 0.1841], ["Ti", "4c", 0.1926, 0.25, 0.5173], ["O", "4c", 0.1213, 0.25, 0.9471], ["O", "4c", 0.29, 0.25, 0.1893], ["O", "4c", 0.4436, 0.25, 0.8749]], "relaxed_in": "r²SCAN+U (U = 1.4 eV on Ti)", "starting_structure": "a calculated one from the Materials Project"}, "ground_state": {"method": "r²SCAN+U", "program": "our DFT code", "energy_above_hull_meV_per_atom": 63, "magnetic_order": "antiferromagnetic"}, "notes_on_the_results": {"notes": ["The remaining notes are on the crystal's structure and ground state.", "The crystal lies 63 meV per atom above another structure of this formula, one from OQMD in space group Immm."]}, "run_times": {"this_property": ["Our DFT code, r²SCAN+U single point with density of states (40 atoms, 80 k-points, 490-point k-mesh for the density of states, spin-polarised): 8.1 min on 16 vCPUs (AMD EPYC)."]}}